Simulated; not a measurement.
{"subject": "4H-SiC with Sb on 6.25% of the C sites (3.0×10²¹ cm⁻³)", "series": ["Dopants on 6.25% of the C sites of 4H-SiC (3.0×10²¹ cm⁻³)", "Sb on C in 4H-SiC"], "host": {"name": "4H-SiC", "space_group": "P6_3mc", "conventional_vectors_ang": {"a": [1.539, -2.665, 0.0], "b": [-3.078, 0.0, 0.0], "c": [0.0, 0.0, -10.077]}, "about": "Its lattice was relaxed beforehand in our DFT code, with r²SCAN.", "conduction_edge_at": "M", "valence_edge_at": "Γ"}, "cell": {"about": "One neutral dopant in a periodic cell with the undoped lattice, so the dopants form an ordered array, all of them substitutional, with no pairs, clusters or compensating defects. It doesn't show whether so much can be dissolved, or how much of it would be active in a real sample. In particular, one neutral dopant can't form a negative DX centre by taking another's electron.", "formula": "Si16C15Sb", "nearest_dopants_apart_ang": 6.2, "vectors_ang": [[6.156, 0.0, 0.0], [-3.078, 5.331, 0.0], [0.0, 0.0, 10.077]]}, "structure": {"method": "r²SCAN in VASP 6.6.1 (our patched build), on a k-mesh of 4×4×4, shifted off Γ, with our own optimiser. PBEsol first relaxed 12 starts with no symmetry in a cell of 72 atoms: the dopant on each of the 2 distinct sites, and on the best one or two, with its neighbours moved out or in, with a bond broken in either of two ways, and shaken. r²SCAN then relaxed the lowest few there, each with the symmetry that it nearly had, and the best once more with no symmetry and a bond stretched. The lowest, and up to three others that might be lower at this concentration, were then relaxed in this cell. A form with less symmetry is taken only if it's lower by about 0.03 eV. In r²SCAN, a dopant whose valence differs from the replaced atom's began with a moment, and unless one is given lost it, or was lower without it. A hybrid's own relaxation, which wasn't run, might trap a carrier that this leaves free. On a k-mesh of 6×6×6, shifted off Γ, the best form's forces were large, so it was relaxed again there. The other forms' energies are from before that, on the first mesh.", "site": "C 2b, beside 4 Si (hexagonal)", "point_group": "3m", "keeps_the_site's_symmetry": true, "dopant's_move_ang": 0.04, "bonds_ang": ["Si 2.284", "Si 2.284", "Si 2.284", "Si 2.307"], "moment_bohr_magnetons": 0.7, "the_replaced_atom's_bonds_ang": ["Si 1.883", "Si 1.883", "Si 1.883", "Si 1.895"], "atoms_near_the_dopant_ang": ["Sb 0.000 0.000 0.000", "Si 1.862 1.075 0.773", "Si -1.862 1.075 0.773", "Si 0.000 -2.150 0.773", "Si 0.000 0.000 -2.306"], "other_forms": [{"energy_over_it_eV": 0.15, "site": "C 2a, beside 4 Si (quasi-cubic)", "point_group": "3m", "keeps_the_site's_symmetry": true, "dopant's_move_ang": 0.01, "bonds_ang": ["Si 2.286", "Si 2.286", "Si 2.286", "Si 2.299"]}], "notes": ["The dopant's neighbours lie only 2.43 Å from the next dopant's, so this structure and its levels may be peculiar to this array.", "Another site or form lies close, and the other methods might prefer it."]}, "lattice_strain": {"method": "r²SCAN in VASP 6.6.1 (our patched build): the doped cell's stress, less the undoped cell's and corrected for the plane waves' cutoff and the forces left on its atoms, over the host's stiffness. This is the strain that would free the cell, to first order, averaged over the dopant's orientations. It includes the free carriers' own effect. The bands below are at the undoped lattice, and the gap's further change is the undoped host's under this strain, in r²SCAN.", "known_error": "Against measured lattices, for 17 dopants in Si, Ge, diamond, GaAs, GaSb and two oxides, the median error in the strain over the dopants' density was 0.25 Å³, or 9%, with every sign right, which passed our check. In those oxides, Nb's in SrTiO₃ was 1% too large, and Sn's in In₂O₃ 37% too small. It has no layered host.", "mean_linear_strain_percent": 2.414, "by_axis_percent": {"across c": 2.278, "along c": 2.688}, "linear_strain_over_the_dopants'_density_ang3": 7.98, "gap's_further_change_eV": -0.059}, "bands": {"method": "Each method is a self-consistent run in VASP 6.6.1 (our patched build) on the structure above, with a Gaussian smearing of 0.08 eV and no spin–orbit coupling. Our own script unfolds its orbitals by projecting them on the host's Bloch states. A doped cell's band edge is where most of the weight of the host's edge state has gone, so the dopant's own states may lie in the gap beyond it. Where the dopant splits degenerate states, an edge or valley is the mean of those that fold onto one k-point of the cell. Changes are from the same cell with no dopant, and an edge's own shift is against the mean potential at the cores of the host's atoms beyond the dopant's neighbours. A share on an atom is that of the weight within all the atoms' spheres. Carriers count as free where over half of their orbital (or 35%, if that gives a whole number of them) lies on the host's few states nearest the edge, or nearly all on its nearest dozen, and the edge itself holds some. Two filled orbitals that share one such state evenly count as one. The plane waves reach 430 eV, with the PAW files C_GW, Sb_GW and Si_GW. Levels are from the doped cell's valence edge, and their ranges are over the k-points that were run. The dopant's own are the states with over a quarter of their weight on it, within the energies that were looked at. For these levels, an edge that isn't well defined is taken as the undoped cell's, aligned by the potential at the cores, or, in a cell with no free carriers or partly filled band, as its lowest empty level, if that is higher.", "known_error": "Which of a dopant's carriers are bound, and its own levels, weren't checked against measurements, and one dopant in a cell can't be a mixture of charge states. Mo on 6.25% of In₂O₃'s In sites has no free electrons here in HSE06, though measured Mo-doped films have 2 to 5×10²⁰ cm⁻³. In our tests on F in ZnO and Al in Si, a cutoff of 620 eV with finer grids moved the meta-GGAs' change of gap, Fermi level and mass by at most 1%. For Al in 54 atoms of Si, a finer k-mesh moved HSE06's by 3%, 1% and under 1%. The array's shape matters. For 147 dopants in two shapes of cell, scaled to one concentration, r²SCAN's change of gap differed by a median of 0.012 eV (28% of it), and for one in ten by over 0.04 eV, or more than its own size.", "HSE06, a screened hybrid": {"k_mesh": "3×3×3, through Γ", "spin": "It was started with a moment, and the array's moments are all parallel. An edge's level is the two spins' mean.", "outcome": "It gives no free carriers to the host's bands. The Fermi level lies in a partly filled band of the dopant's own making.", "moment_bohr_magnetons": {"cell": 0.78, "in_the_dopant's_sphere": 0.07, "in_its_neighbours'": 0.13}, "undoped_gap_eV": 3.137, "conduction_edge": {"note": "It isn't well defined, since the dopant spreads its weight over levels that lie well apart.", "split_in_the_majority_spin_between": [{"shift_eV": -0.348, "weight_percent": 15}, {"shift_eV": 0.062, "weight_percent": 34}, {"shift_eV": 0.254, "weight_percent": 28}]}, "valence_edge": {"note": "It isn't well defined, since the dopant spreads its weight over levels that lie well apart.", "split_in_the_majority_spin_between": [{"shift_eV": -0.415, "weight_percent": 66}, {"shift_eV": 1.916, "weight_percent": 24}]}, "impurity_bands_in_the_gap": [{"spin": "majority", "range_at_its_few_k_points_eV": [-0.27, 0.9], "on_the_dopant_percent": 36, "on_its_neighbours_percent": 16, "can_hold_electrons": 1}, {"spin": "minority", "range_at_its_few_k_points_eV": [-0.22, 1.81], "on_the_dopant_percent": 36, "on_its_neighbours_percent": 17, "can_hold_electrons": 1}, {"spin": "majority", "range_at_its_few_k_points_eV": [0.02, 1.92], "on_the_dopant_percent": 45, "on_its_neighbours_percent": 19, "can_hold_electrons": 1}, {"spin": "minority", "range_at_its_few_k_points_eV": [0.08, 1.98], "on_the_dopant_percent": 45, "on_its_neighbours_percent": 19, "can_hold_electrons": 1}, {"spin": "majority", "range_at_its_few_k_points_eV": [1.58, 2.2], "on_the_dopant_percent": 22, "on_its_neighbours_percent": 28, "can_hold_electrons": 1}, {"spin": "minority", "range_at_its_few_k_points_eV": [1.93, 3.25], "on_the_dopant_percent": 18, "on_its_neighbours_percent": 30, "can_hold_electrons": 1}], "dopant's_own_levels": [{"shell": "p", "spin": "majority", "range_at_its_few_k_points_eV": [-0.27, 0.05], "on_the_dopant_percent": 40}, {"shell": "p", "spin": "minority", "range_at_its_few_k_points_eV": [-0.22, 0.12], "on_the_dopant_percent": 40}, {"shell": "p", "spin": "majority", "range_at_its_few_k_points_eV": [1.33, 1.39], "on_the_dopant_percent": 46}, {"shell": "p", "spin": "minority", "range_at_its_few_k_points_eV": [1.41, 1.46], "on_the_dopant_percent": 46}], "energies_looked_at_eV": [-1.5, 6.6], "notes": ["Its k-mesh is too coarse to give a wide band's mean level or filling, and may part one such band into several entries."]}, "r²SCAN, a meta-GGA": {"k_mesh": "6×6×6, shifted off Γ", "spin": "It was started with a moment, and the array's moments are all parallel. An edge's level is the two spins' mean.", "outcome": "It gives no free carriers to the host's bands. The Fermi level lies in a partly filled band of the dopant's own making.", "moment_bohr_magnetons": {"cell": 0.7, "in_the_dopant's_sphere": 0.08, "in_its_neighbours'": 0.11}, "undoped_gap_eV": 2.605, "conduction_edge": {"note": "It isn't well defined, since the dopant spreads its weight over levels that lie well apart.", "split_in_the_majority_spin_between": [{"shift_eV": -2.682, "weight_percent": 7}, {"shift_eV": -0.347, "weight_percent": 15}, {"shift_eV": 0.094, "weight_percent": 34}, {"shift_eV": 0.276, "weight_percent": 27}]}, "valence_edge": {"note": "It isn't well defined, since the dopant spreads its weight over levels that lie well apart.", "split_in_the_majority_spin_between": [{"shift_eV": -0.39, "weight_percent": 65}, {"shift_eV": 1.776, "weight_percent": 24}]}, "impurity_bands_in_the_gap": [{"spin": "majority", "mean_eV": 0.15, "range_eV": [-0.26, 0.88], "filled_percent": 100, "on_the_dopant_percent": 34, "on_its_neighbours_percent": 16, "can_hold_electrons": 1}, {"spin": "minority", "mean_eV": 0.23, "range_eV": [-0.22, 1.37], "filled_percent": 100, "on_the_dopant_percent": 36, "on_its_neighbours_percent": 16, "can_hold_electrons": 1}, {"spin": "majority", "mean_eV": 0.92, "range_eV": [-0.05, 1.78], "filled_percent": 99, "on_the_dopant_percent": 43, "on_its_neighbours_percent": 20, "can_hold_electrons": 1}, {"spin": "minority", "mean_eV": 1.05, "range_eV": [0.02, 1.85], "filled_percent": 98, "on_the_dopant_percent": 44, "on_its_neighbours_percent": 20, "can_hold_electrons": 1}, {"spin": "majority", "mean_eV": 1.64, "range_eV": [1.42, 2.0], "filled_percent": 86, "on_the_dopant_percent": 24, "on_its_neighbours_percent": 26, "can_hold_electrons": 1}, {"spin": "minority", "mean_eV": 2.14, "range_eV": [1.66, 2.62], "filled_percent": 17, "on_the_dopant_percent": 18, "on_its_neighbours_percent": 29, "can_hold_electrons": 1}], "dopant's_own_levels": [{"shell": "p", "lies": "in the valence band", "spin": "majority", "mean_eV": -0.01, "range_eV": [-0.26, 0.26], "filled_percent": 100, "on_the_dopant_percent": 37}, {"shell": "p", "lies": "in the gap", "spin": "minority", "mean_eV": 0.04, "range_eV": [-0.22, 0.33], "filled_percent": 100, "on_the_dopant_percent": 37}, {"shell": "p", "lies": "in the gap", "spin": "majority", "mean_eV": 1.06, "range_eV": [0.54, 1.77], "filled_percent": 99, "on_the_dopant_percent": 42}, {"shell": "p", "lies": "in the gap", "spin": "minority", "mean_eV": 1.33, "range_eV": [1.03, 1.85], "filled_percent": 95, "on_the_dopant_percent": 43}], "energies_looked_at_eV": [-1.0, 6.1]}, "TASK, a meta-GGA made for band gaps": {"k_mesh": "6×6×6, shifted off Γ", "spin": "It was started with a moment, and the array's moments are all parallel. An edge's level is the two spins' mean.", "outcome": "It gives no free carriers to the host's bands. The Fermi level lies in a partly filled band of the dopant's own making.", "moment_bohr_magnetons": {"cell": 0.64, "in_the_dopant's_sphere": 0.07, "in_its_neighbours'": 0.11}, "undoped_gap_eV": 2.955, "conduction_edge": {"note": "It isn't well defined, since the dopant spreads its weight over levels that lie well apart.", "split_in_the_majority_spin_between": [{"shift_eV": -0.36, "weight_percent": 15}, {"shift_eV": 0.133, "weight_percent": 42}, {"shift_eV": 0.359, "weight_percent": 19}]}, "valence_edge": {"note": "It isn't well defined, since the dopant spreads its weight over levels that lie well apart.", "split_in_the_majority_spin_between": [{"shift_eV": -0.399, "weight_percent": 65}, {"shift_eV": 1.895, "weight_percent": 24}]}, "impurity_bands_in_the_gap": [{"spin": "majority", "mean_eV": 0.19, "range_eV": [-0.24, 0.98], "filled_percent": 100, "on_the_dopant_percent": 35, "on_its_neighbours_percent": 16, "can_hold_electrons": 1}, {"spin": "minority", "mean_eV": 0.28, "range_eV": [-0.19, 1.4], "filled_percent": 100, "on_the_dopant_percent": 36, "on_its_neighbours_percent": 16, "can_hold_electrons": 1}, {"spin": "majority", "mean_eV": 1.0, "range_eV": [-0.01, 1.89], "filled_percent": 100, "on_the_dopant_percent": 43, "on_its_neighbours_percent": 20, "can_hold_electrons": 1}, {"spin": "minority", "mean_eV": 1.13, "range_eV": [0.07, 1.98], "filled_percent": 99, "on_the_dopant_percent": 43, "on_its_neighbours_percent": 20, "can_hold_electrons": 1}, {"spin": "majority", "mean_eV": 1.81, "range_eV": [1.59, 2.2], "filled_percent": 82, "on_the_dopant_percent": 24, "on_its_neighbours_percent": 26, "can_hold_electrons": 1}, {"spin": "minority", "mean_eV": 2.2, "range_eV": [1.73, 2.69], "filled_percent": 19, "on_the_dopant_percent": 20, "on_its_neighbours_percent": 28, "can_hold_electrons": 1}], "dopant's_own_levels": [{"shell": "p", "lies": "in the gap", "spin": "majority", "mean_eV": 1.14, "range_eV": [0.6, 1.89], "filled_percent": 100, "on_the_dopant_percent": 42}, {"shell": "p", "lies": "in the gap", "spin": "minority", "mean_eV": 1.43, "range_eV": [1.1, 1.98], "filled_percent": 97, "on_the_dopant_percent": 43}], "energies_looked_at_eV": [0.2, 6.5]}, "LAK, a meta-GGA made for gaps and bonding": {"k_mesh": "6×6×6, shifted off Γ", "spin": "It was started with a moment, and the array's moments are all parallel. An edge's level is the two spins' mean.", "outcome": "It gives no free carriers to the host's bands. The Fermi level lies in a partly filled band of the dopant's own making.", "moment_bohr_magnetons": {"cell": 0.66, "in_the_dopant's_sphere": 0.08, "in_its_neighbours'": 0.1}, "undoped_gap_eV": 3.008, "conduction_edge": {"note": "It isn't well defined, since the dopant spreads its weight over levels that lie well apart.", "split_in_the_majority_spin_between": [{"shift_eV": -0.433, "weight_percent": 15}, {"shift_eV": 0.073, "weight_percent": 35}, {"shift_eV": 0.284, "weight_percent": 27}]}, "valence_edge": {"note": "It isn't well defined, since the dopant spreads its weight over levels that lie well apart.", "split_in_the_majority_spin_between": [{"shift_eV": -0.39, "weight_percent": 65}, {"shift_eV": 1.871, "weight_percent": 24}]}, "impurity_bands_in_the_gap": [{"spin": "majority", "mean_eV": 0.22, "range_eV": [-0.2, 0.99], "filled_percent": 100, "on_the_dopant_percent": 35, "on_its_neighbours_percent": 17, "can_hold_electrons": 1}, {"spin": "minority", "mean_eV": 0.31, "range_eV": [-0.15, 1.45], "filled_percent": 100, "on_the_dopant_percent": 37, "on_its_neighbours_percent": 17, "can_hold_electrons": 1}, {"spin": "majority", "mean_eV": 1.02, "range_eV": [0.06, 1.87], "filled_percent": 100, "on_the_dopant_percent": 43, "on_its_neighbours_percent": 20, "can_hold_electrons": 1}, {"spin": "minority", "mean_eV": 1.16, "range_eV": [0.15, 1.96], "filled_percent": 99, "on_the_dopant_percent": 44, "on_its_neighbours_percent": 20, "can_hold_electrons": 1}, {"spin": "majority", "mean_eV": 1.79, "range_eV": [1.58, 2.16], "filled_percent": 83, "on_the_dopant_percent": 24, "on_its_neighbours_percent": 27, "can_hold_electrons": 1}, {"spin": "minority", "mean_eV": 2.23, "range_eV": [1.75, 2.71], "filled_percent": 18, "on_the_dopant_percent": 19, "on_its_neighbours_percent": 29, "can_hold_electrons": 1}], "dopant's_own_levels": [{"shell": "p", "lies": "in the gap", "spin": "minority", "mean_eV": 0.0, "range_eV": [-0.72, 0.43], "filled_percent": 100, "on_the_dopant_percent": 37}, {"shell": "p", "lies": "in the gap", "spin": "majority", "mean_eV": 0.06, "range_eV": [-0.2, 0.34], "filled_percent": 100, "on_the_dopant_percent": 37}, {"shell": "p", "lies": "in the gap", "spin": "majority", "mean_eV": 1.15, "range_eV": [0.64, 1.87], "filled_percent": 100, "on_the_dopant_percent": 43}, {"shell": "p", "lies": "in the gap", "spin": "minority", "mean_eV": 1.43, "range_eV": [1.12, 1.96], "filled_percent": 97, "on_the_dopant_percent": 43}], "energies_looked_at_eV": [-1.5, 6.5]}, "agreement": "The methods agree on the number of free carriers."}, "run_times": ["PBEsol relaxation of a doped cell in VASP, 12 runs (72 atoms): 171 to 414 s each on 8 vCPUs (AMD EPYC, Intel Xeon).", "r²SCAN relaxation of a doped cell in VASP, 3 runs (72 atoms): 663 to 2,438 s each on 32 vCPUs (AMD EPYC).", "r²SCAN relaxation of a doped cell in VASP, 2 runs (32 atoms): 669 to 920 s each on 8 vCPUs (AMD EPYC).", "r²SCAN bands of the doped cell in VASP, 2 runs (32 atoms): 304 to 506 s each on 16 vCPUs (AMD EPYC).", "r²SCAN relaxation of a doped cell in VASP, 2 runs (32 atoms): 192 to 665 s each on 16 vCPUs (AMD EPYC).", "r²SCAN stress of the doped cell in VASP, 2 runs (32 atoms): 466 to 518 s each on 16 vCPUs (AMD EPYC, Intel Xeon).", "r²SCAN stress of the undoped cell in VASP (32 atoms): 356 s on 8 vCPUs (AMD EPYC).", "r²SCAN bands of the undoped cell in VASP (32 atoms): 195 s on 16 vCPUs (AMD EPYC).", "TASK bands of the doped cell in VASP (32 atoms): 430 s on 16 vCPUs (AMD EPYC).", "TASK bands of the undoped cell in VASP (32 atoms): 207 s on 16 vCPUs (AMD EPYC).", "LAK bands of the doped cell in VASP (32 atoms): 363 s on 16 vCPUs (AMD EPYC).", "LAK bands of the undoped cell in VASP (32 atoms): 239 s on 16 vCPUs (AMD EPYC).", "HSE06 bands of the doped cell in VASP (32 atoms): 2,041 s on 32 vCPUs (AMD EPYC).", "HSE06 bands of the undoped cell in VASP (32 atoms): 887 s on 32 vCPUs (AMD EPYC)."]}